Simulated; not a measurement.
{"material": "amorphous LaAlO₃", "defect": "Ge in place of Al", "method": "These results are calculated by density functional theory, in the hybrid HSE06 unless a key names another functional. The film is modelled by 6 periodic cells, with no surface, which were chosen from 8 for a low energy and a wide gap. First the learned potential PET-MAD-S 1.6 quenched them from the melt at about 60 K/ps, with springs to keep hot anions from pairing. r²SCAN then aged each by keeping whichever of over 100 local disturbances lowered it, and r²SCAN+rVV10 relaxed it to zero stress. Plain r²SCAN then relaxed its atoms once more. Each site is a random Al atom of a cell. The film only relaxes about the defect, and isn't melted or annealed with it, so an impurity that was there during growth may be bonded otherwise. Our plane-wave PAW DFT code relaxed each charge at fixed volume and spin, first in r²SCAN (500 eV) from distorted starts and from the neighbouring charges' structures, and then in HSE06 (450 eV) from the best of those, at the k-point (¼, ¼, ¼), with Γ too for the band edges. Spin–orbit coupling and zero-point motion are left out. Charged cells have Kumagai and Oba's correction, and vertical levels that of Gake et al., both in our own code, with the film's dielectric constants from perturbation theory in r²SCAN, at Γ in one to three of its cells.", "known_error": "In our tests, mostly on vacancies, H and main-group guests in oxides and nitrides, a site's thermodynamic level in HSE06 moved by 0.05 eV in VASP at the same structures (root mean square), by 0.2 in a cell four times as large, and by 0.2 with 60% more starts, which moved a mean of six sites by 0.1. Most hardly moved, and a few by 1 eV or more. Those starts moved HSE06's vertical levels by 0.4 eV, and formation energies in both HSE06 and r²SCAN by 0.2, apart from two sites in Si₃N₄. Where we compared them, HSE06's gaps of such cells lay from about 1.5 eV under measured ones (SiO₂ and AlN) to about 1 over (Nb₂O₅), so whether a level near an edge is in a real film's gap isn't settled.", "check_against_measurements": "In HSE06, eleven vertical levels in amorphous oxides were 0.9 eV from measured absorption, photoemission and detrapping energies (root mean square), which misses our bar of 0.6, though an absorption also has the attraction that these leave out. The error in a change was 1.2 eV, against 2.1 for predicting none. HSE06's thermodynamic levels in two silicate glasses failed against redox potentials in melts: under 80% of pairs were in order, and changes were worse than predicting none. A melt compensates each charge and these cells don't, and the errors follow the defect's charge, by about 1 eV for each unit.", "definitions": "A level is the Fermi level at which two relaxed charges are equal in energy, whatever barrier lies between them. A vertical level keeps the atoms of its first charge, and has no attraction between electron and hole. Each method's edges are its own highest filled and lowest empty levels of the same cell with nothing added. They can be tail states, and they and the film's own traps can lie on the miscoordinated atoms that a fast quench leaves. U is the level at which a charge gains an electron less that at which it loses one. It is given only at sites where every carrier is on or beside the defect, and the spin on the Ge changes in both steps with no bond between anions made or broken, so its mean needn't be the difference of the mean levels. A carrier counts as spread if under about half of it lies in a sphere of 15 atoms' volume. So small a cell can't hold a shallow, hydrogen-like state. A state with no unpaired electron is spin-restricted. Each method has its own state of each charge, which is the lowest that it found, except that one with a spread carrier has to be 0.7 eV lower to count, and one with a carrier trapped elsewhere 0.5 eV. Charges that weren't tried can be lower, as the film itself can trap further carriers. A bond is any contact within 0.45 Å of the covalent radii's sum that no third atom bridges at over 80°. Formation energies have the Fermi level at the method's own valence edge, and exchange atoms with Ge and fcc Al. They leave out what the glass itself gained, where undoing the defect shows a gain. If the Ge held all the change, its formal valence would be the charge plus 3. An atom's spin or share is that in its Voronoi cell.", "charges_tried": ["+1", "0", "−1"], "site": "1 of 6", "place_angstrom": [10.46, 9.15, 10.4], "bonds_of_the_Al_that_was_there_in_r2scan": "O at 1.74, O at 1.74, O at 1.75, O at 1.78 Å", "the_host_cells_atoms_by_number_of_bonds_in_r2scan": {"Al": {"4": 18, "5": 3}, "La": {"6": 6, "7": 9, "8": 5, "9": 1}, "O": {"3": 19, "4": 42, "5": 2}}, "structure_before_relaxing_made_from_the_r2scan_host": {"lattice_angstrom": [[11.308, -0.097, 0.206], [-0.097, 11.416, 0.007], [0.204, 0.007, 11.607]], "positions_angstrom": {"Al1": [1.47, 2.74, 6.25], "Al2": [2.61, 8.55, 4.9], "Al3": [5.11, 5.37, 9.05], "Al4": [10.72, 0.56, 5.37], "Al5": [3.9, 3.0, 1.41], "Al6": [9.84, 9.94, 7.42], "Al7": [2.59, 4.5, 3.79], "Al8": [10.85, 7.65, 5.43], "Al9": [9.4, 4.23, 0.49], "Al10": [3.88, 0.74, 11.05], "Al11": [4.68, 2.21, 4.29], "Al12": [1.26, 10.45, 0.66], "Al13": [3.54, 9.13, 10.35], "Al14": [1.08, 6.88, 10.67], "Al15": [7.06, 7.38, 7.76], "Al16": [0.74, 9.8, 3.15], "Al17": [0.61, 4.41, 1.35], "Al18": [4.67, 7.02, 3.39], "Al19": [3.34, 0.16, 5.91], "Al20": [7.64, 9.97, 2.11], "La21": [6.93, 4.98, 2.39], "La22": [7.05, 3.17, 10.75], "La23": [7.0, 4.27, 6.32], "La24": [4.63, 10.68, 2.52], "La25": [1.61, 1.46, 2.86], "La26": [2.09, 5.69, 7.29], "La27": [3.55, 5.96, 0.56], "La28": [10.14, 7.19, 1.77], "La29": [7.06, 10.79, 10.01], "La30": [7.03, 7.64, 11.42], "La31": [4.37, 8.85, 7.37], "La32": [9.77, 5.81, 8.59], "La33": [1.37, 3.31, 9.9], "La34": [1.24, 11.2, 8.58], "La35": [10.24, 0.76, 11.65], "La36": [6.98, 11.3, 6.13], "La37": [7.73, 7.98, 4.71], "La38": [4.73, 2.14, 8.08], "La39": [10.33, 4.53, 4.85], "La40": [9.42, 1.89, 8.11], "La41": [8.16, 1.67, 3.16], "O42": [8.83, -0.09, 1.9], "O43": [5.46, 1.11, 10.31], "O44": [1.05, 4.07, 3.05], "O45": [3.28, 5.95, 3.18], "O46": [8.37, 1.33, 10.23], "O47": [6.22, 4.05, 8.69], "O48": [2.42, 3.74, 0.78], "O49": [3.03, 7.37, 6.08], "O50": [0.83, 0.72, 0.96], "O51": [9.27, 3.98, 6.99], "O52": [4.03, 8.61, 3.82], "O53": [9.3, 4.18, 10.26], "O54": [8.14, 8.28, 2.21], "O55": [8.94, 9.78, 10.97], "O56": [5.25, 9.03, 9.96], "O57": [11.01, 3.25, 0.4], "O58": [10.76, 9.21, 8.68], "O59": [0.01, 11.2, 3.86], "O60": [0.2, 9.25, 1.59], "O61": [5.29, 3.91, 0.98], "O62": [2.28, 4.11, 5.46], "O63": [8.03, 6.43, 6.65], "O64": [5.95, 1.5, 3.35], "O65": [5.06, 2.96, 5.77], "O66": [0.86, 5.82, 9.3], "O67": [6.89, 10.2, 3.76], "O68": [5.47, 5.98, 10.64], "O69": [3.55, 4.52, 8.88], "O70": [0.3, 2.2, 5.05], "O71": [9.04, 0.99, 5.26], "O72": [10.21, 4.85, 2.09], "O73": [9.87, 6.86, 4.19], "O74": [2.8, 9.53, 8.83], "O75": [7.05, 1.78, 7.45], "O76": [2.47, 1.4, 6.81], "O77": [3.68, 3.2, 3.19], "O78": [5.31, 6.98, 1.72], "O79": [2.21, 10.49, 2.44], "O80": [11.23, 1.38, 9.61], "O81": [0.78, 3.56, 7.61], "O82": [0.45, 10.33, 10.75], "O83": [5.43, 6.63, 7.86], "O84": [3.59, 0.8, 4.32], "O85": [8.13, 3.95, 4.2], "O86": [8.21, 5.77, 0.66], "O87": [6.28, 10.05, 0.96], "O88": [6.06, 6.34, 4.24], "O89": [0.99, 5.96, 0.57], "O90": [4.71, 11.34, 6.86], "O91": [3.79, 1.29, 1.13], "O92": [8.23, 3.04, 1.16], "O93": [2.86, 1.42, 9.79], "O94": [11.26, 6.31, 6.47], "O95": [3.17, 10.48, 11.45], "O96": [10.81, 7.54, 10.97], "O97": [0.94, 8.45, 4.29], "O98": [9.76, 8.92, 5.99], "O99": [7.98, 7.35, 9.24], "O100": [2.65, 7.69, 10.85], "O101": [6.69, 8.86, 6.8], "O102": [10.95, -0.05, 6.99], "O103": [2.56, 10.01, 5.87], "O104": [8.41, 10.8, 7.94], "Ge105": [10.46, 9.15, 10.4]}}, "gap_in_hse06_ev": 5.22, "gap_in_r2scan_ev": 4.06, "levels": [{"charges": "+1/0", "above_valence_edge_in_hse06_ev": 4.88, "below_conduction_edge_in_hse06_ev": 0.34, "above_valence_edge_in_r2scan_ev": 4.09}, {"charges": "0/−1", "above_valence_edge_in_hse06_ev": 3.16, "below_conduction_edge_in_hse06_ev": 2.06, "above_valence_edge_in_r2scan_ev": 2.16}, {"charges": "+1/−1", "above_valence_edge_in_hse06_ev": 4.02, "below_conduction_edge_in_hse06_ev": 1.2, "above_valence_edge_in_r2scan_ev": 3.12}], "vertical_levels": [{"from_charge": "0", "to_charge": "+1", "above_valence_edge_in_hse06_ev": 2.04, "below_conduction_edge_in_hse06_ev": 3.18}, {"from_charge": "0", "to_charge": "−1", "above_valence_edge_in_hse06_ev": 5.15, "below_conduction_edge_in_hse06_ev": 0.07}, {"from_charge": "−1", "to_charge": "0", "above_valence_edge_in_hse06_ev": 1.03, "below_conduction_edge_in_hse06_ev": 4.19}], "u_by_charge_in_hse06_ev": {"0": -1.72}, "states_in_hse06": [{"charge": "+1", "unpaired_electrons": 0, "lowest_of_the_charges_tried_at_fermi_levels": "below 4.02 eV", "formation_energy_in_r2scan_ev": 1.48, "correction_included_in_hse06_ev": 0.18, "bonds_of_the_added_Ge": "O at 1.72, O at 1.74, O at 1.75, O at 1.76 Å", "unpaired_electrons_tried_in_either_method": [0], "starts": {"HSE06": 1, "r²SCAN": 8}, "largest_force_ev_per_angstrom": 0.013, "relaxed_positions_of_atoms_that_moved_over_0.15_angstrom": {"La35": [10.24, 1.0, 11.71], "O55": [8.89, 9.64, 11.0]}}, {"charge": "0", "unpaired_electrons": 1, "carriers": "on or beside the defect", "formation_energy_in_r2scan_ev": 5.57, "bonds_of_the_added_Ge": "O at 1.80, O at 1.83, O at 1.84, O at 1.94 Å", "atoms_with_most_spin": [{"atom": "Ge105", "spin": 0.4}, {"atom": "O55", "spin": 0.18, "from_the_added_atom_angstrom": 1.9, "bonds": "Al at 1.82, Ge at 1.94, La at 2.53, La at 2.84, La at 2.88 Å"}, {"atom": "O58", "spin": 0.14, "from_the_added_atom_angstrom": 1.8, "bonds": "Al at 1.74, Ge at 1.84, La at 2.67 Å"}], "other_minima": [{"uncorrected_energy_over_this_in_hse06_ev": -0.42, "unpaired_electrons": 1, "carriers": "some trapped elsewhere in the film"}], "unpaired_electrons_tried_in_either_method": [1], "starts": {"HSE06": 3, "r²SCAN": 17}, "largest_force_ev_per_angstrom": 0.014, "relaxed_positions_of_atoms_that_moved_over_0.15_angstrom": {"Al11": [4.71, 2.38, 4.25], "Al19": [3.48, 0.2, 5.85], "Al20": [7.92, 9.87, 1.51], "La21": [6.85, 4.71, 2.48], "La23": [7.07, 4.12, 6.33], "La28": [10.0, 7.28, 1.73], "La30": [6.9, 7.44, 11.35], "La35": [10.3, 1.12, 11.7], "La41": [8.06, 1.45, 3.22], "O42": [8.84, -0.04, 1.69], "O54": [8.14, 8.5, 2.57], "O55": [8.79, 9.1, 11.6], "O64": [6.05, 2.46, 3.17], "O67": [6.57, 10.97, 3.89], "O68": [5.31, 5.97, 10.56], "O84": [3.85, 0.83, 4.26], "O85": [8.27, 3.89, 4.25], "O103": [2.7, 10.06, 5.75], "Ge105": [10.34, 9.3, 10.44]}}, {"charge": "−1", "unpaired_electrons": 0, "carriers": "on or beside the defect", "lowest_of_the_charges_tried_at_fermi_levels": "above 4.02 eV", "formation_energy_in_r2scan_ev": 7.73, "correction_included_in_hse06_ev": 0.02, "bonds_of_the_added_Ge": "O at 1.82, O at 1.83, O at 1.85, La at 3.25 Å", "unpaired_electrons_tried_in_either_method": [0, 2], "starts": {"HSE06": 2, "r²SCAN": 31}, "largest_force_ev_per_angstrom": 0.048, "relaxed_positions_of_atoms_that_moved_over_0.15_angstrom": {"Al12": [1.5, 10.11, 0.85], "Al13": [3.44, 9.03, 10.47], "Al14": [1.24, 7.1, 10.55], "Al15": [7.02, 7.24, 7.65], "La23": [7.04, 4.12, 6.33], "La25": [1.62, 1.41, 2.67], "La27": [3.54, 6.05, 0.4], "La29": [6.94, 10.83, 10.16], "La30": [7.04, 7.55, 11.29], "La31": [4.32, 8.79, 7.61], "La35": [10.27, 0.97, 11.74], "O48": [2.51, 3.86, 0.76], "O50": [0.93, 0.38, 0.76], "O55": [8.68, 9.39, 10.83], "O57": [11.13, 3.2, 0.48], "O60": [0.05, 9.3, 1.78], "O61": [5.42, 3.87, 1.1], "O63": [7.94, 6.34, 6.47], "O68": [5.57, 5.72, 10.63], "O69": [3.57, 4.36, 8.81], "O72": [10.28, 4.95, 1.97], "O74": [2.84, 9.83, 9.01], "O78": [5.19, 7.13, 1.59], "O82": [2.01, 8.6, 11.53], "O88": [6.05, 6.41, 4.06], "O89": [1.07, 6.02, 0.42], "O92": [8.37, 2.96, 1.18], "O95": [3.49, 10.53, 11.62], "O96": [10.84, 7.65, 10.87], "O99": [7.93, 7.09, 9.12], "O100": [2.99, 7.2, 9.88], "Ge105": [10.46, 9.39, 10.49]}}]}